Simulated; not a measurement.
{"material": "amorphous Si₆₀H₂₁N₁₉ at 2.312 g/cm³", "family": "covalent amorphous films", "design": {"base": "Si", "second": "H", "second_percent": 21, "third": "N", "third_percent": 19, "fourth": null, "fourth_percent": 0, "packing": 96}, "nominal_atomic_percent": {"H": 21.0, "N": 19.0, "Si": 60.0}, "method": "One cell of this glass, which learned potentials quenched from the melt and DFT then relaxed. One cell's values scatter about the glass's. Springs hindered gas molecules from forming while it was hot, and where there is Si they also hinder any O from bonding to C or H. The density is an input. So fast a quench leaves far more dangling bonds than a real film has, and the composition may really crystallise or unmix. VASP then calculated the cells in r²SCAN+rVV10 at one k-point, without spin. A learned potential proposes how the ions follow a strain or a field, and directions in which it slides are pinned. That can leave one cell's modulus a fifth too high. The moduli are Voigt's averages, an upper bound. Neighbours are counted within 0.4 Å of the sum of their covalent radii but not across four-membered rings, and their means are over the atoms other than hydrogen. The mean bond length averages each kind of bond's median, and leaves out bonds to hydrogen. The formation energy is from the elements' crystals and molecules, with no correction. The electrons' responses are plain r²SCAN's. The spectrum is of independent electrons on a finer mesh, with the empty bands raised by HSE06's shift. The index is at 633 nm, from ε∞ in a finite field, with that spectrum's dispersion.", "check_against_measurements": {"summary": "Against measurements on deposited films, at their measured densities, this method's mean error, and its root-mean-square error in a change, were: Young's modulus 15% high and 31% (9 cases, and 4 with no value); index 31% high and 76% (10 cases, and 7 with no value); dielectric constant κ 4% low and 23% (13 cases, and 1 with no value). Over amorphous materials of all sorts, they were 1% high and 2% for 50 bond lengths, and 1% high and 13% for 53 coordination numbers. The index did no better than predicting no change. No formation energy or thermal conductivity was compared.", "properties": {"Young's modulus": {"bar": "missed, with an error in a change of 31%, against a bar of 22% and 143% for predicting no change", "least_change_taken_as_resolved": "37%"}, "dielectric constant κ": {"bar": "missed, with an error in a change of 23%, against a bar of 15% and 40% for predicting no change", "least_change_taken_as_resolved": "27%"}, "mean bond length": {"bar": "missed, with an error in a change of 2.7% among films, against a bar of 2% and 22% for predicting no change", "least_change_taken_as_resolved": "4%"}, "mean coordination number": {"bar": "missed, with an error in a change of 13% (15% among films), against a bar of 10% and 69% for predicting no change", "least_change_taken_as_resolved": "17%"}}, "failed": {"refractive index": "an error in a change of 76%, against a bar of 3.5% and 18% for predicting no change"}}, "atoms_in_the_cell": {"H": 24, "N": 22, "Si": 69}, "density_g_per_cm3": 2.312, "youngs_modulus_gpa": 107.762, "mean_coordination": 3.758, "mean_bond_length_angstrom": 2.114, "formation_energy_ev_per_atom": -0.18, "pressure_gpa": 1.221, "bulk_modulus_gpa": 70.965, "shear_modulus_gpa": 43.212, "hse06_gap_between_levels_at_gamma_ev": 0.356, "failures": ["It gave no response to a field. Its ε∞ was very uneven or far too large, as a level in the gap can make it, and is left out."], "structure_from_the_learned_potential": {"cubic_cell_side_angstrom": 11.77, "positions_angstrom": {"H": [[9.13, 2.744, 11.223], [10.452, 4.33, 4.851], [9.727, 9.406, 3.424], [7.302, 10.307, 5.469], [6.375, 0.487, 8.736], [0.799, 7.1, 2.886], [0.548, 10.952, 8.833], [9.856, 0.55, 8.211], [6.275, 7.371, 2.075], [2.181, 7.272, 7.807], [6.861, 5.412, 1.184], [3.397, 6.066, 5.997], [4.434, 5.764, 8.207], [7.996, 1.863, 9.114], [5.91, 1.575, 7.431], [7.074, 0.046, 0.431], [5.46, 9.862, 6.704], [6.617, 7.192, 11.489], [10.96, 11.105, 5.788], [4.926, 6.878, 11.026], [8.503, 5.051, 3.705], [3.958, 8.23, 7.561], [6.879, 4.043, 10.651], [8.517, 0.937, 10.867]], "N": [[0.148, 9.238, 4.181], [7.674, 7.606, 4.216], [10.298, 6.837, 4.052], [8.565, 10.112, 10.807], [0.841, 9.333, 6.915], [6.125, 8.74, 8.964], [9.706, 11.559, 8.863], [7.213, 6.128, 8.913], [1.016, 6.934, 5.477], [6.738, 11.501, 9.302], [9.022, 8.194, 8.916], [10.028, 8.629, 6.131], [7.488, 7.672, 11.215], [10.198, 7.878, 11.396], [6.241, 7.327, 6.595], [8.845, 6.518, 6.625], [5.869, 9.909, 11.448], [5.842, 5.302, 4.732], [8.957, 5.3, 10.966], [11.385, 6.946, 7.981], [7.907, 9.294, 1.701], [8.772, 6.688, 1.736]], "Si": [[2.308, 5.897, 4.992], [1.816, 3.619, 5.302], [5.14, 2.859, 7.451], [1.764, 4.178, 7.777], [2.86, 9.158, 11.233], [6.633, 1.372, 4.445], [10.114, 2.907, 5.142], [7.32, 2.495, 2.496], [7.916, 4.788, 9.701], [0.111, 7.503, 4.113], [3.269, 6.463, 2.961], [4.352, 0.831, 4.461], [5.202, 10.16, 3.036], [8.904, 10.377, 2.687], [9.846, 9.071, 10.181], [9.948, 3.949, 11.534], [6.044, 4.251, 1.595], [0.962, 7.6, 7.076], [8.951, 6.771, 0.053], [2.2, 1.984, 1.727], [11.109, 10.894, 9.669], [1.486, 0.865, 6.885], [6.336, 1.263, 0.812], [5.774, 3.106, 11.35], [3.424, 6.793, 11.013], [2.927, 5.333, 0.992], [1.131, 1.987, 11.073], [7.942, 2.565, 5.982], [7.432, 7.752, 9.399], [0.689, 5.553, 0.688], [3.388, 2.018, 6.224], [4.002, 0.77, 0.708], [11.338, 9.69, 5.755], [0.368, 1.768, 5.045], [3.372, 2.841, 3.636], [10.888, 4.157, 1.879], [2.224, 10.423, 7.03], [7.178, 10.952, 4.132], [4.282, 3.117, 9.612], [10.385, 0.326, 1.908], [9.846, 7.594, 7.54], [0.698, 0.617, 3.029], [1.337, 10.17, 3.282], [7.638, 7.754, 2.481], [8.34, 11.596, 9.925], [11.603, 5.24, 8.382], [7.276, 6.072, 7.184], [11.747, 7.754, 0.35], [0.654, 2.236, 8.611], [6.449, 4.304, 6.046], [3.309, 10.661, 9.312], [9.65, 2.353, 2.739], [5.389, 8.558, 7.402], [6.109, 7.055, 4.905], [9.142, 7.435, 5.162], [3.261, 10.251, 4.696], [4.528, 10.244, 0.754], [11.707, 11.762, 11.754], [0.249, 4.246, 10.551], [5.646, 10.239, 9.731], [10.561, 3.316, 7.641], [3.184, 1.129, 10.287], [9.587, 5.703, 2.927], [7.436, 9.423, 0.085], [4.787, 4.783, 3.436], [1.051, 9.757, 0.856], [8.378, 3.004, 8.259], [4.371, 8.253, 3.972], [3.393, 5.233, 9.137]]}}, "structure_relaxed_by_dft": {"cubic_cell_side_angstrom": 11.77, "positions_angstrom": {"H": [[9.079, 2.752, 11.249], [10.511, 4.34, 4.848], [9.845, 9.302, 3.252], [7.422, 10.113, 5.479], [6.376, 0.533, 8.718], [0.805, 7.138, 2.859], [0.533, 10.967, 8.849], [9.886, 0.662, 8.292], [6.256, 7.342, 2.027], [2.168, 7.25, 7.812], [6.962, 5.172, 1.117], [3.386, 6.037, 6.009], [4.467, 5.708, 8.162], [7.981, 1.887, 9.21], [5.918, 1.513, 7.381], [7.227, 11.639, 0.638], [5.386, 9.885, 6.688], [6.621, 7.214, 11.465], [10.914, 11.122, 5.849], [4.951, 6.896, 10.911], [8.545, 5.027, 3.678], [3.946, 8.199, 7.568], [6.554, 4.35, 10.603], [8.461, 0.941, 10.94]], "N": [[0.159, 9.26, 4.225], [7.664, 7.599, 4.168], [10.298, 6.85, 4.021], [8.553, 10.118, 10.756], [0.767, 9.308, 6.973], [6.124, 8.787, 8.931], [9.721, 11.645, 8.91], [7.201, 6.188, 8.878], [1.011, 6.927, 5.467], [6.73, 11.545, 9.29], [9.005, 8.239, 8.861], [10.007, 8.61, 6.103], [7.491, 7.7, 11.19], [10.198, 7.895, 11.337], [6.243, 7.378, 6.557], [8.817, 6.507, 6.583], [5.872, 9.954, 11.42], [5.823, 5.346, 4.727], [8.915, 5.302, 10.95], [11.344, 6.915, 7.958], [7.892, 9.298, 1.677], [8.776, 6.685, 1.708]], "Si": [[2.313, 5.898, 4.975], [1.825, 3.617, 5.366], [5.144, 2.795, 7.398], [1.769, 4.17, 7.809], [2.855, 9.196, 11.3], [6.717, 1.26, 4.617], [10.133, 2.949, 5.244], [7.327, 2.393, 2.639], [7.715, 4.822, 9.785], [0.111, 7.525, 4.095], [3.28, 6.53, 2.957], [4.445, 0.653, 4.381], [5.309, 10.326, 3.012], [8.977, 10.328, 2.648], [9.838, 9.078, 10.14], [9.916, 3.957, 11.523], [6.079, 4.098, 1.632], [0.936, 7.576, 7.081], [8.979, 6.789, 0.021], [2.143, 2.076, 1.755], [11.105, 10.917, 9.701], [1.444, 0.845, 6.839], [6.458, 1.088, 0.972], [5.487, 2.773, 11.561], [3.441, 6.818, 10.995], [2.939, 5.374, 0.987], [1.086, 1.985, 11.009], [7.942, 2.646, 6.028], [7.425, 7.798, 9.374], [0.684, 5.599, 0.642], [3.384, 1.944, 6.147], [4.012, 0.98, 0.696], [11.304, 9.698, 5.782], [0.364, 1.794, 5.005], [3.46, 2.776, 3.657], [10.94, 4.163, 1.86], [2.147, 10.404, 7.117], [7.342, 10.881, 4.205], [4.338, 3.065, 9.577], [10.377, 0.341, 1.876], [9.814, 7.582, 7.508], [0.7, 0.615, 3.024], [1.381, 10.192, 3.346], [7.632, 7.741, 2.434], [8.327, 11.641, 9.937], [11.594, 5.233, 8.392], [7.249, 6.107, 7.172], [0.14, 7.743, 11.723], [0.641, 2.189, 8.601], [6.395, 4.344, 6.058], [3.286, 10.66, 9.365], [9.67, 2.359, 2.766], [5.366, 8.573, 7.389], [6.09, 7.111, 4.865], [9.128, 7.426, 5.124], [3.237, 10.233, 4.919], [4.582, 10.41, 0.744], [11.76, 11.714, 0.018], [0.23, 4.247, 10.563], [5.639, 10.273, 9.705], [10.526, 3.322, 7.667], [3.144, 1.137, 10.251], [9.615, 5.705, 2.89], [7.438, 9.444, 0.056], [4.8, 4.809, 3.397], [1.07, 9.689, 0.942], [8.33, 3.041, 8.355], [4.371, 8.389, 3.941], [3.45, 5.205, 9.14]]}}, "run_times": ["melt and quenches on learned NEPs in LAMMPS, and an anneal on PET-MAD-S 1.6, 6 runs (115 atoms): 2,818 to 2,961 s each on 4 vCPUs (Intel Xeon).", "r²SCAN+rVV10 relaxation in VASP, 6 runs (115 atoms): 483 to 1,259 s each on 16 vCPUs (AMD EPYC, Intel Xeon).", "r²SCAN response to a field in VASP, 4 runs (115 atoms): 987 to 3,382 s each on 16 vCPUs (AMD EPYC, Intel Xeon).", "r²SCAN+rVV10 force constants in VASP, with no result: 710 s on 16 vCPUs (AMD EPYC).", "r²SCAN+rVV10 elastic constants in VASP, 6 runs (115 atoms): 956 to 1,716 s each on 16 vCPUs (AMD EPYC).", "HSE06 levels in VASP, 4 runs (115 atoms): 85 to 176 s each on 16 vCPUs (AMD EPYC, Intel Xeon).", "r²SCAN optical spectrum in VASP, 4 runs (115 atoms): 357 to 639 s each on 16 vCPUs (AMD EPYC, Intel Xeon).", "r²SCAN+rVV10 force constants in VASP, 3 runs (115 atoms): 488 to 1,039 s each on 16 vCPUs (AMD EPYC, Intel Xeon)."]}